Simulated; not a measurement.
{"formula": "TlGaTe2", "space_group": "I4/mcm", "property": "relaxed structure and ground state", "method": {"name": "r²SCANh", "program": "dft", "in_general": "The crystal is relaxed with density functional theory in a plane-wave PAW code, using r²SCANh, a hybrid of r²SCAN with a tenth of exact exchange, with spin. DFT starts from a learned potential's guess (PET-MAD or PET-OMat) where that lies near the starting structure, and from the starting structure too where the guess goes far. A few collinear magnetic orders are tried wherever a moment survives, and the relaxation keeps the starting symmetry unless such an order lowers it. All this is at 0 K, for perfectly ordered crystals, without zero-point energy, spin–orbit coupling, a Hubbard U or long-range dispersion forces. Here r²SCAN relaxes each crystal first and searches its magnetic orders. r²SCANh then relaxes it again on a coarser k-mesh, and its energy is corrected to the usual mesh by the change that r²SCAN shows between the two. That leaves an error of about 2 meV per atom in an insulator, and up to 20 in a metal. Where both functionals give a crystal no moments and a gap of over 0.15 eV, and r²SCAN shows that the coarser mesh displaces its structure, that is corrected in the same way.", "caveats": ["Spin–orbit coupling, which is left out, may narrow this gap. In our tests on 202 insulators with thallium, pooled over methods from PBE and r²SCAN to hybrids and G₀W₀, it took 0.15 eV off the gap in the median, and up to 1.0."]}, "structure": {"cell": {"a": 8.591, "c": 6.873}, "sites": [["Tl", "4a", 0, 0, 0.25], ["Ga", "4b", 0, 0.5, 0.25], ["Te", "8h", 0.1656, 0.6656, 0]], "relaxed_in": "r²SCANh", "starting_structure": "a measured one from the Crystallography Open Database", "before_relaxation": {"space_group": "I4/mcm", "cell": {"a": 8.429, "c": 6.865}, "sites": [["Tl", "4a", 0, 0, 0.25], ["Ga", "4b", 0, 0.5, 0.25], ["Te", "8h", 0.17, 0.67, 0]]}}, "values": {"volume_Å3_per_atom": 31.7, "density_g_per_cm3": 6.93, "formation_energy_eV_per_atom": -0.488, "band_gap_eV": 1.27, "least_direct_gap_eV": 1.27, "magnetic_order": "none"}, "measured": ["Measured at an unlisted temperature: a = 8.429 Å and c = 6.865 Å (Müller et al., Zeitschrift für anorganische und allgemeine Chemie 398, 207, 1973; COD 1527851). The relaxed volume is 4.0% larger. In the measured cell, the relaxed fractional coordinates put every atom within 0.06 Å of its measured place."], "notes_on_the_results": {"notes": ["Relaxed TlGaTe₂: space group I4/mcm, 8 atoms in the primitive cell, 31.70 Å³ per atom, 6.93 g/cm³", "Neighbours: Tl has 2 Tl at 3.44 Å and 8 Te at 3.64 Å. Ga has 4 Te at 2.65 Å [GaTe₄ tetrahedron, angles 99 to 115°]. Te has 2 Ga at 2.65 Å (81° apart) and 4 Tl at 3.64 Å. The shortest Ga–Ga distance is 3.44 Å.", "Formation energy: −0.488 eV per atom, from hcp Tl (space group P6_3/mmc), α-Ga (space group Cmce) and trigonal Te (space group P3_121).", "Magnetism: no moments.", "r²SCAN had relaxed the crystal to 31.76 Å³ per atom.", "Band gap (r²SCANh): 1.27 eV, direct, at the zone-boundary point k = (1, 0, 0). Spin–orbit coupling, which is left out, may narrow this gap. In our tests on 202 insulators with thallium, pooled over methods from PBE and r²SCAN to hybrids and G₀W₀, it took 0.15 eV off the gap in the median, and up to 1.0. On this structure r²SCAN's gap is 0.88 eV, and direct. Here k is in the reciprocal axes of the conventional cell."]}, "run_times": {"this_calculation": ["r²SCAN single point, 3 runs (8 atoms): from 4 s (45 k-points) to 8 s (32 k-points, spin-polarised) on 4 vCPUs, summing to 18 s.", "r²SCAN relaxation, 2 runs (8 atoms): 14 s (96 k-points, 5 steps) and 43 s (192 k-points, 4 steps) on 4 vCPUs.", "r²SCANh relaxation (8 atoms, 45 k-points, 4 steps): 29 s on 16 vCPUs (AMD EPYC).", "r²SCAN single point with band energies, 3 runs (8 atoms, 96 k-points): from 5 s (bands at 8 k-points) to 9 s (bands at 59 k-points) on 4 vCPUs (AMD EPYC), summing to 21 s.", "r²SCANh single point (8 atoms, 4×4×4 k-mesh): 11 s on 16 vCPUs (AMD EPYC).", "r²SCANh single point with band energies (8 atoms, 4×4×4 k-mesh, bands at 6 k-points): 85 s on 16 vCPUs (Intel Xeon).", "Together these used 40 vCPU-minutes."]}}